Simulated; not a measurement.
{"material": "amorphous Sn₇₈Ge₂₂ oxide", "nominal_atomic_percent": {"Ge": 7.33, "O": 66.67, "Sn": 26.0}, "how_its_cells_were_made": "The learned potential PET-MAD-S 1.6 cooled 6 melts of about 100 atoms (starting temperature 3200 to 3600 K) at 71 to 80 K/ps, with its pressure corrected to DFT's, to 45% of their starting temperature, and then to 300 K in a few ps. VASP, in r²SCAN+rVV10 without spin, then relaxed each glass's atoms and volume at 0 K. Springs kept the hot anions from pairing. So fast a quench leaves more disorder than a real glass has, and the composition may really crystallise or unmix.", "cell": "Number 2 of 6. One cell's values scatter about the glass's.", "atoms_in_the_cell": {"Ge": 8, "O": 68, "Sn": 26}, "structure": {"method": "A learned potential's quench, last relaxed in r²SCAN+rVV10 by our DFT code.", "cubic_cell_side_angstrom": 10.888, "positions_angstrom": {"Ge": [[1.75, 9.42, 3.95], [3.22, 6.82, 5.03], [3.27, 5.6, 9.08], [2.28, 6.19, 1.0], [9.31, 1.42, 4.3], [0.34, 3.02, 7.56], [8.96, 8.02, 7.02], [4.65, 2.76, 8.76]], "O": [[2.59, 1.74, 1.5], [8.47, 2.85, 4.98], [4.45, 1.76, 5.42], [10.83, 5.96, 9.85], [9.37, 2.62, 7.74], [10.59, 10.68, 8.08], [3.6, 9.52, 1.35], [7.31, 7.25, 7.23], [0.51, 3.87, 1.15], [7.77, 2.69, 2.55], [3.59, 2.29, 10.09], [7.45, 2.03, 0.11], [3.94, 4.25, 8.17], [8.32, 0.14, 3.69], [4.56, 6.95, 9.18], [1.54, 6.5, 5.0], [2.69, 4.88, 10.64], [10.47, 4.72, 3.94], [3.43, 10.2, 6.6], [2.56, 4.93, 2.44], [8.9, 4.06, 0.47], [1.85, 9.02, 8.17], [5.13, 0.66, 2.69], [1.96, 2.62, 4.31], [6.82, 7.52, 4.26], [9.54, 10.73, 0.9], [5.84, 8.41, 1.9], [0.21, 8.97, 10.51], [4.05, 6.58, 1.44], [0.91, 9.53, 5.44], [8.37, 9.67, 6.41], [9.38, 7.73, 5.24], [8.94, 7.4, 0.46], [6.45, 8.72, 10.18], [2.98, 10.67, 3.76], [1.48, 1.73, 7.16], [4.34, 7.33, 6.34], [6.58, 5.3, 2.99], [9.03, 8.43, 8.76], [10.15, 0.88, 5.71], [7.94, 5.32, 8.97], [2.19, 6.43, 8.04], [6.04, 4.42, 6.28], [10.3, 2.08, 2.92], [0.31, 4.26, 6.4], [4.94, 1.11, 8.21], [10.52, 7.08, 7.31], [6.39, 3.21, 8.8], [8.95, 5.85, 2.43], [5.4, 0.58, 0.15], [5.5, 3.86, 0.7], [2.46, 7.47, 10.61], [8.41, 5.27, 5.57], [1.05, 3.62, 9.01], [6.68, 6.24, 0.26], [5.9, 9.9, 4.73], [3.17, 8.23, 3.88], [4.86, 3.08, 3.01], [7.13, 1.4, 6.64], [8.13, 0.19, 9.11], [10.49, 1.93, 10.52], [5.77, 9.64, 7.61], [4.1, 9.68, 9.68], [0.67, 6.71, 1.64], [1.67, 0.57, 10.09], [4.46, 5.77, 4.39], [0.68, 9.47, 2.61], [8.58, 8.6, 2.66]], "Sn": [[7.68, 7.22, 9.57], [3.56, 1.72, 3.66], [9.19, 2.04, 1.13], [6.21, 10.61, 9.37], [1.01, 3.69, 3.07], [3.89, 8.64, 7.88], [7.96, 9.22, 4.48], [4.66, 4.95, 2.48], [10.12, 5.6, 0.72], [1.62, 2.74, 10.67], [7.12, 4.21, 10.43], [4.72, 9.6, 3.09], [10.57, 5.95, 5.61], [4.57, 8.1, 0.13], [10.59, 10.86, 10.05], [1.46, 10.67, 6.97], [0.78, 7.52, 9.07], [7.35, 7.05, 2.09], [5.3, 0.29, 6.3], [3.38, 0.3, 0.18], [8.35, 4.38, 3.66], [6.03, 2.05, 1.57], [8.86, 0.57, 7.29], [10.15, 8.81, 1.42], [7.65, 3.46, 6.88], [6.31, 6.29, 5.73]]}}, "density": {"method": "The volume that VASP's r²SCAN+rVV10 gave after the learned potential's quench.", "known_error": "It was 4% from the measured density (root mean square) in 45 oxide glasses and dense films.", "g_per_cm3": 6.12}, "thermal_conductivity": {"method": "Calculated by the harmonic theory of Allen and Feldman, in r²SCAN+rVV10 without spin, by our plane-wave PAW DFT code. That relaxed the cell's atoms again at its volume, to 0.003 eV/Å, and found its force constants by perturbation theory, at 500 eV and Γ. They were interpolated to 4×4×4 wavevectors, with the long-ranged forces of the Born charges. A mode's diffusivity sums its couplings to the others by the heat flux, and we gave that sum's delta function a Gaussian's standard deviation of 1.1 meV, which is four spacings of the lower half of the modes. The modes have Bose–Einstein statistics, and the structure is frozen at every temperature. Anharmonicity, the long free paths of sound waves, any electrons' heat and a film's interfaces are left out.", "known_error": "It usually reads low, and it failed its check on films. For about 55 bulk oxide glasses at room temperature, it gave a median 0.8 of the measured value, and 0.65 to 1.1 for eight in ten. About a quarter of those were measured as diffusivities, which we multiplied by our own heat capacities. For 19 oxide and nitride films the median was 0.8 too, but that range was 0.5 to 1.6, and it predicted the changes between one laboratory's films no better than assuming none. In–Zn and In–Ga–Zn oxides read 0.45 to 0.75, and no oxide of Hf or Zr could be checked. Other temperatures are nearly unchecked, and the cold values can be much lower still, as Si₃N₄'s was at 100 K.", "at_300_k_w_per_m_k": 0.756, "along_x_y_and_z_at_300_k_w_per_m_k": [0.718, 0.833, 0.716], "by_temperature_w_per_m_k": {"100 K": 0.418, "150 K": 0.555, "200 K": 0.647, "250 K": 0.711, "300 K": 0.756, "400 K": 0.811, "500 K": 0.841, "600 K": 0.859}}, "dielectric_response": {"method": "Perturbation theory in r²SCAN+rVV10 by our DFT code, on a shifted 2×2×2 mesh, with the ions' part from the harmonic modes at Γ. One soft mode can dominate that part in a cell.", "known_error": "These weren't themselves checked against measurements. In 356 oxide cells both constants were a median 2% above those of a method in VASP, whose static constant erred by about 25% against measured oxides. That one was 1.6 to 1.8 times too high for five of nine films with much La or Zr, and only 0.4 to 0.6 of the four highest measured constants, those of Nb₂O₅, SrTa₂O₆, LaLuO₃ and a bismuth borate.", "electronic_dielectric_constant": 4.15, "static_dielectric_constant": 16.2, "mean_born_charges_e": {"Ge": 3.53, "O": -2.02, "Sn": 4.18}}, "run_times": ["r²SCAN+rVV10 relaxation, perturbation theory with a field and Allen–Feldman sums in our DFT code (102 atoms): 693 s on 16 vCPUs (AMD EPYC)."]}